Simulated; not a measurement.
{"material": "amorphous Hf₇₃Ta₂₀Al₇ oxide", "family": "amorphous high-κ oxides", "design": {"base": "Hf", "second": "Al", "second_percent": 7, "third": "Ta", "third_percent": 20, "fourth": null, "fourth_percent": 0, "nitrogen": 0}, "nominal_atomic_percent": {"Al": 2.28, "Hf": 23.82, "O": 67.37, "Ta": 6.53}, "method": "One cell of this glass, which learned potentials quenched from the melt and DFT then relaxed. One cell's values scatter about the glass's. Springs kept the hot anions from pairing. So fast a quench leaves more disorder than a real glass has, and the composition may really crystallise or unmix. VASP then calculated the cells in r²SCAN+rVV10 at one k-point, without spin. A cell counts as relaxed if no force is over 0.15 eV/Å. A learned potential proposes how the ions follow a strain or a field, and directions in which it slides are pinned. That can leave one cell's modulus a fifth too high. The moduli are Voigt's averages, an upper bound. Neighbours are counted within 1.32 times the cation's usual distance to its three nearest anions, and their means are over the cations. The mean bond length averages each kind of bond's median. The formation energy is from the elements' crystals and molecules, whose runs had their own cutoff and k-meshes, with no correction. The electrons' responses are plain r²SCAN's. The spectrum is of independent electrons on a finer mesh, with the empty bands raised by HSE06's shift. Tauc's line is fitted where α is 30,000 to 200,000 per cm, and no gap is given where it ends well below the cells' lowest transitions. The index is at 633 nm, from ε∞ in a finite field, with that spectrum's dispersion.", "check_against_measurements": {"summary": "Against measurements on dense films and bulk glasses of oxides and oxynitrides, this method's mean error, and its root-mean-square error in a change, were: density 1% low and 5% (45 cases); Young's modulus 18% low and 21% (29 cases); index 1% high and 3% (34 cases); dielectric constant κ 3% low and 37% (76 cases); Tauc gap 13% low and 23% (31 cases, and 1 with no value). Over amorphous materials of all sorts, they were 1% high and 2% for 50 bond lengths, and 1% high and 13% for 53 coordination numbers. No formation energy or thermal conductivity was compared.", "properties": {"density": {"bar": "met", "least_change_taken_as_resolved": "12%"}, "Young's modulus": {"bar": "missed, with an error in a change of 21% (23% among films), against a bar of 11% and 64% for predicting no change", "least_change_taken_as_resolved": "26%"}, "refractive index": {"bar": "missed, with an error in a change of 4.1% among films, against a bar of 3.5% and 19% for predicting no change", "least_change_taken_as_resolved": "7%"}, "dielectric constant κ": {"bar": "missed, with an error in a change of 37% (45% among films), against a bar of 15% and 90% for predicting no change", "least_change_taken_as_resolved": "57%"}, "Tauc gap": {"bar": "missed, with an error in a change of 23%, against a bar of 9% and 39% for predicting no change", "least_change_taken_as_resolved": "26%"}, "mean bond length": {"bar": "missed, with an error in a change of 2.7% among films, against a bar of 2% and 22% for predicting no change", "least_change_taken_as_resolved": "4%"}, "mean coordination number": {"bar": "missed, with an error in a change of 13% (15% among films), against a bar of 10% and 69% for predicting no change", "least_change_taken_as_resolved": "17%"}}}, "atoms_in_the_cell": {"Al": 2, "Hf": 24, "O": 66, "Ta": 6}, "density_g_per_cm3": 9.059, "youngs_modulus_gpa": 157.639, "mean_coordination": 6.469, "mean_bond_length_angstrom": 2.082, "formation_energy_ev_per_atom": -3.575, "static_dielectric_constant": 19.635, "refractive_index": 2.108, "tauc_gap_ev": 4.77, "bulk_modulus_gpa": 152.345, "shear_modulus_gpa": 59.373, "electronic_dielectric_constant": 4.305, "hse06_gap_between_levels_at_gamma_ev": 4.994, "failures": [], "structure_from_the_learned_potential": {"cubic_cell_side_angstrom": 10.618, "positions_angstrom": {"Al": [[10.495, 8.271, 0.587], [8.247, 10.327, 6.782]], "Hf": [[9.46, 9.598, 3.3], [4.632, 9.356, 2.366], [9.175, 6.295, 2.728], [1.263, 4.364, 7.96], [0.432, 2.131, 0.262], [7.465, 1.401, 1.338], [6.194, 0.144, 4.778], [9.406, 2.469, 4.303], [3.998, 5.44, 3.121], [1.007, 4.835, 4.46], [2.416, 7.396, 8.852], [1.787, 7.877, 3.225], [8.7, 2.7, 8.008], [6.823, 7.396, 4.993], [2.735, 1.473, 8.551], [4.027, 6.21, 6.241], [7.708, 9.041, 0.12], [2.463, 9.374, 5.886], [6.766, 4.278, 2.505], [1.882, 4.863, 0.676], [9.557, 5.224, 10.261], [0.174, 9.81, 8.507], [4.36, 3.036, 5.691], [10.232, 7.496, 5.974]], "O": [[4.171, 1.91, 10.136], [0.99, 0.848, 9.506], [5.242, 3.976, 3.733], [3.598, 8.138, 7.182], [5.896, 8.332, 0.97], [5.109, 4.568, 6.553], [10.241, 3.438, 9.004], [0.158, 6.694, 4.01], [1.044, 8.031, 7.345], [5.933, 1.966, 5.311], [4.547, 2.084, 7.579], [6.884, 8.536, 8.834], [2.183, 2.815, 7.144], [0.55, 9.051, 4.816], [4.311, 8.059, 9.416], [8.932, 3.018, 6.108], [0.921, 2.797, 4.315], [0.411, 5.4, 6.325], [2.563, 7.356, 5.01], [8.737, 8.008, 4.331], [6.663, 0.3, 7.623], [0.463, 9.028, 2.126], [9.443, 9.057, 7.097], [8.299, 4.911, 8.575], [2.123, 0.715, 5.406], [8.662, 7.099, 9.727], [3.149, 6.226, 10.527], [6.683, 0.249, 10.424], [7.889, 2.6, 2.991], [1.798, 1.605, 1.662], [9.105, 1.855, 0.415], [1.971, 5.645, 2.718], [2.82, 9.723, 3.551], [5.61, 0.647, 2.797], [9.566, 9.553, 10.22], [4.559, 10.001, 5.918], [8.8, 8.028, 1.642], [8.076, 10.287, 2.023], [2.802, 5.663, 7.792], [5.893, 2.749, 1.269], [1.998, 3.322, 9.804], [6.02, 5.963, 9.51], [5.842, 7.095, 6.981], [8.317, 0.322, 4.988], [1.157, 8.528, 9.939], [10.394, 0.816, 3.401], [4.389, 10.42, 8.662], [6.051, 8.883, 3.754], [3.039, 4.677, 4.949], [3.611, 7.554, 2.21], [8.327, 6.705, 6.545], [6.998, 2.681, 9.03], [7.429, 5.864, 3.658], [3.481, 1.988, 3.55], [0.817, 5.759, 9.434], [0.099, 4.012, 0.943], [3.366, 3.817, 1.599], [8.265, 5.11, 1.243], [0.064, 6.517, 1.069], [5.41, 5.601, 1.616], [3.822, 0.103, 1.183], [5.023, 6.568, 4.487], [1.966, 10.358, 7.637], [9.306, 0.785, 7.845], [6.911, 9.158, 6.149], [9.754, 4.412, 3.661]], "Ta": [[5.341, 9.146, 7.618], [1.766, 1.109, 3.66], [4.119, 1.917, 1.647], [4.973, 6.841, 0.131], [5.683, 1.376, 8.978], [7.449, 6.59, 8.279]]}}, "structure_relaxed_by_dft": {"cubic_cell_side_angstrom": 10.59, "positions_angstrom": {"Al": [[10.453, 8.255, 0.59], [8.222, 10.298, 6.776]], "Hf": [[9.427, 9.584, 3.312], [4.615, 9.33, 2.346], [9.154, 6.287, 2.737], [1.257, 4.352, 7.95], [0.428, 2.128, 0.253], [7.436, 1.397, 1.333], [6.188, 0.122, 4.756], [9.389, 2.466, 4.288], [3.987, 5.419, 3.111], [1.005, 4.826, 4.458], [2.4, 7.385, 8.827], [1.776, 7.85, 3.199], [8.675, 2.705, 7.994], [6.803, 7.364, 4.981], [2.721, 1.468, 8.515], [4.009, 6.181, 6.229], [7.68, 9.025, 0.125], [2.458, 9.355, 5.854], [6.759, 4.267, 2.507], [1.87, 4.865, 0.682], [9.527, 5.209, 10.242], [0.165, 9.789, 8.488], [4.337, 3.014, 5.647], [10.203, 7.471, 5.964]], "O": [[4.152, 1.915, 10.109], [0.988, 0.841, 9.475], [5.234, 3.962, 3.737], [3.569, 8.112, 7.151], [5.873, 8.311, 0.96], [5.097, 4.543, 6.524], [10.219, 3.42, 8.999], [0.16, 6.683, 4.009], [1.031, 8.0, 7.34], [5.916, 1.939, 5.296], [4.522, 2.074, 7.541], [6.883, 8.515, 8.806], [2.158, 2.811, 7.11], [0.545, 9.044, 4.806], [4.329, 8.024, 9.354], [8.919, 3.018, 6.093], [0.921, 2.792, 4.315], [0.406, 5.39, 6.322], [2.541, 7.326, 4.988], [8.714, 7.978, 4.318], [6.644, 0.294, 7.608], [0.451, 9.013, 2.126], [9.41, 9.028, 7.083], [8.294, 4.889, 8.547], [2.189, 0.744, 5.395], [8.658, 7.08, 9.704], [3.137, 6.219, 10.497], [6.654, 0.25, 10.391], [7.869, 2.582, 2.984], [1.816, 1.62, 1.658], [9.07, 1.856, 0.393], [1.958, 5.63, 2.718], [2.805, 9.7, 3.53], [5.577, 0.645, 2.777], [9.534, 9.541, 10.197], [4.554, 9.944, 5.89], [8.775, 8.008, 1.634], [8.041, 10.26, 2.025], [2.797, 5.644, 7.79], [5.875, 2.754, 1.26], [1.991, 3.312, 9.775], [6.022, 5.932, 9.499], [5.82, 7.067, 6.976], [8.313, 0.31, 4.97], [1.15, 8.505, 9.931], [10.372, 0.826, 3.374], [4.36, 10.397, 8.638], [6.046, 8.852, 3.726], [3.028, 4.661, 4.935], [3.597, 7.524, 2.193], [8.307, 6.676, 6.518], [6.969, 2.69, 9.007], [7.414, 5.836, 3.671], [3.479, 2.002, 3.536], [0.812, 5.75, 9.423], [0.097, 4.0, 0.949], [3.363, 3.824, 1.596], [8.247, 5.1, 1.25], [0.072, 6.505, 1.086], [5.412, 5.586, 1.62], [3.796, 0.087, 1.158], [5.002, 6.555, 4.476], [1.951, 10.327, 7.599], [9.285, 0.784, 7.835], [6.901, 9.127, 6.134], [9.735, 4.402, 3.641]], "Ta": [[5.316, 9.109, 7.603], [1.767, 1.105, 3.649], [4.108, 1.913, 1.625], [4.955, 6.81, 0.135], [5.66, 1.382, 8.948], [7.435, 6.574, 8.261]]}}, "run_times": ["melt and quench on the learned potential PET-MAD-S 1.6 (with VASP's single points, to correct its pressure), 6 runs (98 to 101 atoms): 4,696 to 9,468 s each on 4 vCPUs (AMD EPYC, Intel Xeon).", "r²SCAN+rVV10 relaxation in VASP, 6 runs (98 to 101 atoms): 376 to 922 s each on 16 vCPUs (AMD EPYC, Intel Xeon).", "r²SCAN response to a field in VASP, 4 runs (98 to 101 atoms): 1,075 to 1,925 s each on 16 vCPUs (AMD EPYC, Intel Xeon).", "r²SCAN+rVV10 force constants in VASP, 4 runs (98 to 101 atoms): 572 to 755 s each on 16 vCPUs (AMD EPYC, Intel Xeon).", "r²SCAN+rVV10 elastic constants in VASP, 6 runs (98 to 101 atoms): 635 to 1,213 s each on 16 vCPUs (AMD EPYC, Intel Xeon).", "HSE06 levels in VASP, 4 runs (98 to 101 atoms): 232 to 315 s each on 16 vCPUs (AMD EPYC, Intel Xeon).", "r²SCAN optical spectrum in VASP, 4 runs (98 to 101 atoms): 470 to 813 s each on 16 vCPUs (AMD EPYC, Intel Xeon)."]}